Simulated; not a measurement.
{"formula": "ErAgW2O8", "space_group": "C2/m", "property": "dielectric response", "method": {"name": "r²SCAN perturbation theory, at 0 K", "program": "our DFT code", "known_error": "In our tests against measurements, in r²SCAN, electronic permittivities under 5, in transition metals' compounds, were typically 10% off (4 crystals), and static ones under 20 were 4% off (85, mostly measured at room temperature); in oxides with 4f in the core, three electronic ones were within 7% and four static ones under 30 were 1 to 22% off."}, "notes": ["The indices and the reflectance, at normal incidence, hold well below the gap and above the vibrations, and the polarisability is by Clausius and Mossotti's relation. A single permittivity is a mean over directions, and the single index and the reflectance follow from the mean electronic permittivity. The principal indices are listed lowest first, and the birefringence is their spread.", "Tensors have x along a and y in the plane of a and b, and a Born tensor is that of the atom at its site's listed position, with a row for each direction of the field. An element's sites are numbered in the structure's order.", "The listed frequencies are harmonic, at Γ and transverse, with each degenerate set given once. Stability away from Γ wasn't calculated.", "The values leave out spin–orbit coupling.", "The remaining notes are on the crystal's structure and ground state.", "Er is calculated as trivalent, with its 4f electrons held in the core, so their moment and levels are left out. Its PAW file is pslibrary's, regenerated with an added f projector that was set by agreement with VASP.", "r²SCAN puts Cu's and Ag's filled d levels too high, so such a compound's gap is typically 0.8 to 1.5 eV too narrow, and can close.", "With spin–orbit coupling a gap in r²SCAN is usually too narrow, so it needn't be nearer the real one than the gap without.", "The ground state's values with spin–orbit coupling are our DFT code's without it, plus the changes that VASP finds in r²SCAN, since our DFT code can't add it with our PAW files that hold 4f electrons in the core."], "caution": "The crystal's structure or ground state is in some doubt; see the notes after the results.", "values": {"static_permittivity": 15.1, "electronic_permittivity": 4.51, "ionic_permittivity": 10.6, "refractive_index": 2.12, "principal_refractive_indices": [2.082, 2.087, 2.201], "birefringence": 0.12, "reflectance_below_the_gap": 0.129, "electronic_polarisability_Å3_per_formula_unit": 19.3, "static_permittivity_tensor": [[13.8, 0, 0.2], [0, 17.7, 0], [0.2, 0, 13.8]], "electronic_permittivity_tensor": [[4.39, 0, 0.12], [0, 4.33, 0], [0.12, 0, 4.81]], "born_charges_e": [{"site": "Ag", "mean": 1.43, "tensor": [[1.51, 0, 0.14], [0, 1.25, 0], [0.13, 0, 1.52]]}, {"site": "Er", "mean": 4.82, "tensor": [[5.24, 0, -0.22], [0, 4.77, 0], [0.22, 0, 4.44]]}, {"site": "W1", "mean": 5.57, "tensor": [[4.81, 0, 0.16], [0, 5.09, 0], [-0.01, 0, 6.81]]}, {"site": "W2", "mean": 5.47, "tensor": [[4.88, 0, 0.24], [0, 5.49, 0], [0.13, 0, 6.05]]}, {"site": "O1", "mean": -2.28, "tensor": [[-3.1, 0, -0.71], [0, -1.72, 0], [-1.44, 0, -2.01]]}, {"site": "O2", "mean": -2.28, "tensor": [[-1.62, 0, -0.43], [0, -2.09, 0], [-0.19, 0, -3.13]]}, {"site": "O3", "mean": -1.99, "tensor": [[-1.92, 0.92, 1.04], [1.11, -1.88, -0.81], [1.11, -0.87, -2.18]]}, {"site": "O4", "mean": -1.9, "tensor": [[-1.59, -1.18, 0.3], [-0.98, -2.66, 0.44], [0.53, 0.7, -1.45]]}, {"site": "O5", "mean": -2.47, "tensor": [[-2.35, 0.23, -0.93], [0.42, -1.86, -0.65], [-1.05, -0.64, -3.21]]}], "infrared_active_frequencies_cm-1": [42, 72, 110, 115, 117, 127, 157, 158, 182, 203, 221, 233, 258, 270, 282, 323, 333, 356, 360, 366, 374, 392, 406, 466, 484, 576, 664, 709, 758, 824, 843, 899, 922], "permittivity_that_each_adds": [1.34, 0.49, 0.04, 0.11, 1.24, 0.87, 0.29, 1.51, 0.06, 0.29, 0.04, 0.0, 0.24, 0.0, 0.33, 0.13, 0.46, 0.13, 0.04, 0.44, 0.32, 0.35, 0.24, 0.2, 0.03, 0.7, 0.19, 0.04, 0.01, 0.25, 0.13, 0.03, 0.07], "other_optical_frequencies_cm-1": [34, 63, 64, 82, 96, 101, 104, 130, 132, 150, 155, 180, 192, 211, 222, 248, 271, 301, 313, 319, 354, 371, 400, 403, 419, 444, 486, 530, 593, 627, 719, 744, 815, 826, 898, 940], "highest_polar_longitudinal_frequency_cm-1": 962}, "structure": {"cell": {"a": 9.808, "b": 10.652, "c": 7.18, "beta": 126.99}, "sites": [["Ag", "4i", 0.1818, 0, 0.5169], ["Er", "4g", 0, 0.193, 0], ["W", "4h", 0, 0.3325, 0.5], ["W", "4i", 0.2938, 0, 0.0305], ["O", "4i", 0.0591, 0, 0.8686], ["O", "4i", 0.4774, 0, 0.6617], ["O", "8j", 0.0477, 0.2324, 0.3495], ["O", "8j", 0.1697, 0.3691, 0.088], ["O", "8j", 0.2266, 0.3747, 0.7537]], "relaxed_in": "r²SCAN", "starting_structure": "a measured one from the Crystallography Open Database"}, "ground_state": {"method": "r²SCAN", "program": "our DFT code", "energy_above_hull_meV_per_atom": 0, "magnetic_order_without_4f_moments": "none"}, "notes_on_the_results": {"notes": ["Of the 10.6 that the ions add to the mean permittivity, 1.51 comes from the vibration at 158 cm⁻¹ (kinetic energy 59% Er, 21% W and 17% O), 1.34 from that at 42 cm⁻¹ (85% Ag) and 1.24 from that at 117 cm⁻¹ (49% Er, 40% W and 10% O). The polar vibrations' mean frequency, weighted by what each adds and taken over inverse squares, is 98 cm⁻¹.", "The lowest optical vibration's kinetic energy is 96% Ag, and the highest one's 97% O.", "The structure's symmetry forbids piezoelectricity.", "The remaining notes are on the crystal's structure and ground state.", "The ground state's band edges weren't searched for again with spin–orbit coupling, so its gap with that may be too wide."]}, "run_times": {"this_property": ["Our DFT code, r²SCAN DFPT Γ-point phonons, permittivity and Born charges with their ground state (24 atoms, 36 k-points, 4×4×4 k-mesh for the field's response in a reduced basis): 17 min on 16 vCPUs (AMD EPYC)."]}}